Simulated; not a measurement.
{"reaction": "ScCl2(OSiMe3) → ScCl2 + OSiMe3", "what": "Loss of OSiMe3 from dichloro(trimethylsiloxo)scandium as a radical, in the gas", "ligands": {"OSiMe3": "trimethylsiloxo"}, "about": "Each species is calculated as one uncharged molecule in vacuum, in its lowest form found, whatever its form in a real solid, liquid or vapour. Molecules are chosen to fill series, and some have never been made.", "series": ["Loss of OSiMe3 from MCl2(OSiMe3) as a radical, in the gas", "Loss of X from ScCl2X as a radical, in the gas", "Loss of OSiMe3 from Sc(OSiMe3)Z2 as a radical, in the gas"], "method": {"program": "The DFT code, in Gaussian basis sets, with all electrons and scalar relativity (X2C).", "structures": "Shapes, conformers and spins were searched with the learned potential OrbMol-v2. The lowest few of each spin were then relaxed in PBE0-D3(BJ), which also gave the harmonic vibrations. That used x2c-TZVPPall on C and H, and the energies' basis on other atoms.", "energies": "Single points on those structures, each with a search for lower electronic states, in x2c-TZVPPall (quadruple zeta from K on) with added diffuse functions, and with no counterpoise correction. Open shells are unrestricted, and so is a singlet where that lowers it. Each species has the spin that is lowest in ωB97M-V, which is the main method. ωB97M(2) is a double hybrid. Its second-order term can fail badly for a partly filled d shell, above all in the first row.", "CCSD(T)": "On restricted Hartree–Fock orbitals, in x2c-TZVPPall, plus MP2's change on going to x2c-QZVPPall with added diffuse functions. Hf to Hg instead have cc-pwCVTZ-PP and cc-pwCVQZ-PP, with core potentials. The valence is correlated, with any shells just under it, and the rest is frozen. It isn't extrapolated to a complete basis.", "thermal_terms": "An ideal gas at 1 bar, of rigid rotors with PBE0-D3(BJ)'s unscaled harmonic vibrations. The entropy of modes under about 100 cm⁻¹ is damped by Grimme's formula. Only one conformer counts, so entropies and free energies of floppy molecules are rough. All the methods share these terms, and the spin–orbit shift.", "charges_and_bond_orders": "Intrinsic charges and spin populations come from the DFT code's own form of intrinsic atomic orbitals, and bond orders are Wiberg–Mayer indices in similar orbitals.", "spin_orbit_coupling": "Only degenerate radicals' first-order lowering is counted, from their PBE0 orbitals, or for a free atom from the DFT code's built-in PBE atom."}, "check_against_measurements": "This reaction counts as unchecked, as the check had too few cases like it. On 30 measured transition metals' bond enthalpies (nearly all to F, Cl or methyl, and none of them to Zr or Hf), ωB97M-V is off by a mean of 18 kJ/mol (4.8%), and passes the marks that were set beforehand.", "check_of_the_search": "Of 139 random reactions that were searched again, with 2.5 times the effort and other random starts, 0 of 263 species and 2 of 32 saddles came out over 4 kJ/mol lower. The largest fall in a barrier was 41 kJ/mol (13%). The reaction enthalpies moved by a mean of 0.1 kJ/mol (0.04%). That leaves out 1 whose repeat hadn't ended.", "doubts": ["Some of these results are doubtful; see the notes after them."], "products_less_reactants": {"enthalpy_at_298_K_kJ_per_mol": {"ωB97M-V": 550.0, "PBE0-D3(BJ)": 542.2, "r²SCAN-D4": 544.0, "ωB97M(2)": 564.8, "CCSD(T)": 578.6}, "agreement": "The 5 values agree on its sign. They span 36 kJ/mol, or 7% of ωB97M-V's.", "its_parts_kJ_per_mol": {"ωB97M-V electronic energy": 558.5, "spin–orbit shift": -0.7, "PBE0-D3(BJ) zero-point energy": -7.8, "heating to 298 K": 0.0}, "PBE0-D3(BJ)_entropy_at_298_K_J_per_mol_K": 166, "ωB97M-V_Gibbs_energy_at_1_bar_kJ_per_mol": {"298 K": 500, "500 K": 464, "700 K": 427}, "D3(BJ)_dispersion's_part_of_PBE0's_value_kJ_per_mol": 10.4}, "the_broken_bond_in_PBE0-D3(BJ)": {"ligand": "OSiMe3", "distances_Å": {"Sc–O": 1.832}, "bond_order": 1.03, "relaxed_force_constant_N_per_m": 385, "ligand's_intrinsic_charge_e": -0.38, "ligand's_Bader_charge_e": -0.62, "electronic_energy_to_part_the_unrelaxed_fragments_kJ_per_mol": 557, "their_relaxation_afterwards_kJ_per_mol": {"the rest": -2, "the ligand": -4}}, "ceilings_on_the_rate": {"method": "A rough ceiling, as no path was searched: the equilibrium constant, times the rate at which the two products would rejoin if every collision of hard spheres 5 Å across did so, and at most kT/h. A barrier to rejoining, a change of spin or the need to line up makes the real rate lower, perhaps by powers of ten. It's the forward rate alone, in the high-pressure limit, so a small molecule at a reactor's pressure can be far slower, and a surface far faster. The rates aren't checked against measurements, and an error of 10 kJ/mol changes one 8-fold at 300 °C. The methods share their entropies, whose error can be tenfold too, and isn't in the spread.", "200 °C": {"log10_of_the_rate_per_s": {"ωB97M-V": -42.0, "PBE0-D3(BJ)": -41.2, "r²SCAN-D4": -41.4, "ωB97M(2)": -43.6, "CCSD(T)": -45.2}, "spread_across_methods_in_powers_of_ten": 4.0, "in_ωB97M-V": {"set_by": "the products' parting", "ΔH_kJ_per_mol": 548, "log10_of_the_prefactor_of_exp(−ΔH/RT)_per_s": 18.5}}, "300 °C": {"log10_of_the_rate_per_s": {"ωB97M-V": -31.4, "PBE0-D3(BJ)": -30.7, "r²SCAN-D4": -30.8, "ωB97M(2)": -32.7, "CCSD(T)": -34.0}, "spread_across_methods_in_powers_of_ten": 3.3, "in_ωB97M-V": {"set_by": "the products' parting", "ΔH_kJ_per_mol": 547, "log10_of_the_prefactor_of_exp(−ΔH/RT)_per_s": 18.5}}, "400 °C": {"log10_of_the_rate_per_s": {"ωB97M-V": -23.9, "PBE0-D3(BJ)": -23.3, "r²SCAN-D4": -23.4, "ωB97M(2)": -25.0, "CCSD(T)": -26.1}, "spread_across_methods_in_powers_of_ten": 2.8, "in_ωB97M-V": {"set_by": "the products' parting", "ΔH_kJ_per_mol": 546, "log10_of_the_prefactor_of_exp(−ΔH/RT)_per_s": 18.4}}}, "species": [{"species": "ScCl2(OSiMe3)", "name": "dichloro(trimethylsiloxo)scandium", "formula": "C3H9Cl2OScSi", "spin": "singlet", "starts_relaxed": {"by the learned potential": 32, "by DFT, until clearly higher": 1}, "in_PBE0-D3(BJ)": {"bonds_to_the_centre": [{"ligand": "Cl", "count": 2, "distances_Å": {"Sc–Cl": 2.301}, "bond_order": 0.85, "relaxed_force_constant_N_per_m": 200, "ligand's_intrinsic_charge_e": -0.5}, {"ligand": "OSiMe3", "count": 1, "distances_Å": {"Sc–O": 1.832}, "bond_order": 1.03, "relaxed_force_constant_N_per_m": 385, "ligand's_intrinsic_charge_e": -0.38}], "angles_degrees": {"Cl–Sc–Cl": [124], "Cl–Sc–O": [118]}, "centre's_charge_e": {"intrinsic": 1.38, "Bader": 2.05}, "dipole_moment_D": 3.1, "highest_filled_level_eV": -8.38, "orbital_gap_eV": 5.85, "zero_point_energy_kJ_per_mol": 308.4, "entropy_at_298_K_J_per_mol_K": 501, "strongest_harmonic_infrared_bands_[cm⁻¹,km/mol]": [[471, 263], [863, 307], [995, 1032], [1277, 123], [3131, 54]], "atoms_Å": "Sc 0.000 0.000 0.000; Cl -0.373 2.230 0.428; Cl -1.137 -1.706 1.044; C 1.935 -2.403 -3.197; Si 2.475 -0.855 -2.308; C 2.687 0.559 -3.504; C 4.047 -1.155 -1.349; O 1.289 -0.443 -1.223; H 2.693 -2.724 -3.916; H 1.771 -3.221 -2.493; H 1.005 -2.238 -3.745; H 1.763 0.752 -4.053; H 3.470 0.340 -4.234; H 2.965 1.476 -2.980; H 4.864 -1.434 -2.019; H 4.353 -0.259 -0.806; H 3.918 -1.964 -0.627"}}, {"species": "ScCl2", "name": "scandium dichloride", "formula": "Cl2Sc", "spin": "doublet", "⟨S²⟩_in_ωB97M-V": 0.751, "starts_relaxed": {"by the learned potential": 8, "by DFT, until clearly higher": 3}, "in_PBE0-D3(BJ)": {"bonds_to_the_centre": [{"ligand": "Cl", "count": 2, "distances_Å": {"Sc–Cl": 2.284}, "bond_order": 0.89, "relaxed_force_constant_N_per_m": 189, "ligand's_intrinsic_charge_e": -0.49}], "angles_degrees": {"Cl–Sc–Cl": [135]}, "centre's_charge_e": {"intrinsic": 0.98, "Bader": 1.46}, "centre's_intrinsic_spin_population": 1.03, "dipole_moment_D": 3.52, "highest_filled_level_eV": -5.46, "orbital_gap_eV": 2.85, "zero_point_energy_kJ_per_mol": 5.2, "entropy_at_298_K_J_per_mol_K": 300, "strongest_harmonic_infrared_bands_[cm⁻¹,km/mol]": [[350, 75], [462, 177]], "atoms_Å": "Sc 0.000 0.000 0.000; Cl 2.242 -0.283 -0.335; Cl -1.872 -0.150 -1.300"}}, {"species": "OSiMe3", "name": "trimethylsiloxyl radical", "formula": "C3H9OSi", "smiles": "C[Si](C)(C)[O]", "spin": "doublet", "⟨S²⟩_in_ωB97M-V": 0.754}], "notes_on_the_results": {"doubts": ["ωB97M-V's reaction energy is 29 kJ/mol below CCSD(T)'s 587 (both electronic), so the main value is unsure."]}, "run_times": ["search over shapes, conformers and spins, with the learned potential OrbMol-v2, 3 runs (3 to 17 atoms): 13 to 82 s each on 4 vCPUs (AMD EPYC).", "PBE0-D3(BJ) relaxations and vibrations, in the DFT code (17 atoms): 258 s on 8 vCPUs (AMD EPYC).", "single points in four functionals, with PBE0's charges and bond orders, in the DFT code (17 atoms): 163 s on 8 vCPUs (AMD EPYC).", "PBE0-D3(BJ) relaxations and vibrations, in the DFT code, 2 runs (3 to 14 atoms): 65 to 293 s each on 4 vCPUs (AMD EPYC).", "single points in four functionals, with PBE0's charges and bond orders, in the DFT code, 2 runs (3 to 14 atoms): 90 to 111 s each on 4 vCPUs (AMD EPYC).", "CCSD(T) in a triple-zeta basis, and MP2 in a quadruple-zeta one, in the DFT code, 2 runs (14 to 17 atoms): 172 to 480 s each on 16 vCPUs (AMD EPYC).", "CCSD(T) in a triple-zeta basis, and MP2 in a quadruple-zeta one, in the DFT code (3 atoms): 61 s on 4 vCPUs (AMD EPYC).", "PBE0-D3(BJ) single points of the two unrelaxed fragments, in the DFT code (14 atoms): 26 s on 4 vCPUs (AMD EPYC)."]}